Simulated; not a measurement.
{"formula": "ScMnAl", "space_group": "Amm2", "property": "electric field gradients and quadrupole couplings", "method": {"name": "r²SCAN", "program": "dft", "known_error": "In our tests on 74 crystals, none a known magnet or with a U, 83 quadrupole couplings lay typically 10% from the measured ones, but small ones can be far off, and in four salts with nearly degenerate d orbitals Fe's Mössbauer splittings were mostly 1.6 to 3 times too large."}, "notes": ["The gradients are for atoms at rest. Vzz is the tensor's principal value of largest size. A coupling is the size of eQVzz/h, for the isotope's tabulated quadrupole moment Q (Stone, IAEA, INDC(NDS)-0833, 2021). A site's number counts its element's sites in the structure's order.", "The gradients are those of the magnetic state, whose order, uneven filling of the orbitals or slight distortion can give a site a gradient or an asymmetry that the structure's symmetry forbids. Where it makes a site's atoms differ, the largest is given. An NQR line leaves out the hyperfine field of that order, which would split it.", "The remaining notes are on the crystal's structure and ground state.", "r²SCAN can give a metal moments that are too large, or that the real one lacks, and can choose the wrong order.", "r²SCAN's large moments on Mn made several metals' volumes over 5% too large in our tests."], "caution": "The crystal's structure or ground state is in some doubt; see the notes after the results.", "values": {"sites": {"Sc1": {"Vzz_1e21_V_per_m2": -1.19, "asymmetry": 0.36, "isotope": "45Sc", "quadrupole_coupling_size_MHz": 6.35, "highest_NQR_line_MHz": 1.34}, "Sc2": {"Vzz_1e21_V_per_m2": 1.7, "asymmetry": 0.64, "isotope": "45Sc", "quadrupole_coupling_size_MHz": 9.05, "highest_NQR_line_MHz": 1.86}, "Mn1": {"Vzz_1e21_V_per_m2": 3.39, "asymmetry": 0.6, "isotope": "55Mn", "quadrupole_coupling_size_MHz": 27.1, "highest_NQR_line_MHz": 7.65}, "Mn2": {"Vzz_1e21_V_per_m2": 1.89, "asymmetry": 0.27, "isotope": "55Mn", "quadrupole_coupling_size_MHz": 15.0, "highest_NQR_line_MHz": 4.45}, "Mn3": {"Vzz_1e21_V_per_m2": 3.39, "asymmetry": 0.42, "isotope": "55Mn", "quadrupole_coupling_size_MHz": 27.0, "highest_NQR_line_MHz": 7.85}, "Al1": {"Vzz_1e21_V_per_m2": -1.14, "asymmetry": 0.06, "Vzz_axis": "towards a neighbouring Mn", "isotope": "27Al", "quadrupole_coupling_size_MHz": 4.05, "highest_NQR_line_MHz": 1.21}, "Al2": {"Vzz_1e21_V_per_m2": -1.55, "asymmetry": 0.05, "Vzz_axis": "at 16° to its shortest bond (to Mn)", "isotope": "27Al", "quadrupole_coupling_size_MHz": 5.5, "highest_NQR_line_MHz": 1.65}}}, "structure": {"cell": {"a": 8.582, "b": 5.382, "c": 9.067}, "sites": [["Sc", "4c", 0.1779, 0, 0], ["Sc", "4c", 0.3097, 0, 0.3319], ["Mn", "2a", 0, 0, 0.5013], ["Mn", "2b", 0.5, 0, 0.832], ["Mn", "4d", 0, 0.2427, 0.2583], ["Al", "4c", 0.2442, 0, 0.67], ["Al", "4e", 0.5, 0.2429, 0.0779]], "relaxed_in": "r²SCAN", "starting_structure": "a calculated one from the Alexandria database"}, "ground_state": {"method": "r²SCAN", "program": "dft", "energy_above_hull_meV_per_atom": 23, "magnetic_order": "ferrimagnetic", "kind_of_order_is_decided_in_this_method": false}, "notes_on_the_results": {"notes": ["By Löwdin's projections, Al1's p orbital along the axis of Vzz holds 1.01 electrons, and the two across it 0.92 each on average; Al2's p orbital along the axis of Vzz holds 1.01 electrons, and the two across it 0.84 each on average. These counts move charge from anions to cations, so they compare only between sites with like neighbours, and to about 0.03 electron. In our tests an imbalance of under 0.2 electron followed the gradient poorly.", "At Sc1, Sc2, Mn1, Mn2 and Mn3, a coarser mesh of k-points may change the gradient by up to a quarter, or by 0.04 × 10²¹ V/m² where it is small.", "The remaining notes are on the crystal's structure and ground state.", "The crystal lies 23 meV per atom above another structure of this formula, one from our own calculations in space group P4_122.", "The magnetic order is undecided, since the lowest states are too close to rank with confidence."]}, "run_times": {"this_property": ["r²SCAN single point with electric field gradients, 2 runs (12 atoms, spin-polarised): 83 s (500 k-points) and 1.8 min (1,008 k-points) on 16 vCPUs (Intel Xeon).", "r²SCAN single point (12 atoms, 480 k-points, spin-polarised): 71 s on 16 vCPUs (Intel Xeon).", "Together these used 69 vCPU-minutes."]}}